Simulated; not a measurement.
{"formula": "In3AlAs4", "space_group": "P-43m", "property": "point defect", "of": {"defect": "interstitial As"}, "method": {"name": "HSE06 supercell at one k-point, with the atoms relaxed from where r²SCAN+rVV10 left them after a search in PBEsol, and corrected for its size, with r²SCAN+rVV10's changes of energy in a larger supercell of 96 atoms", "program": "VASP 6.6.1, with our DFT code for the band gap and the permittivities, our DFT code for the step to the valence-band top, and pydefect 0.10.1 for the correction", "known_error": "This sort of defect wasn't checked systematically, but donors' levels deeper than 0.1 eV were 0.3 eV from measured ones on average, and anion vacancies' 0.5 eV; it binds localised holes less deeply than our study in r²SCAN, by up to 2 eV in the widest gaps; those tests had no larger supercell and no relaxation in the hybrid. Any check of this hybrid's levels against measurement, here or in the notes, used r²SCAN's step from the supercell's highest filled level to the valence-band top. None was repeated with the hybrid's own step, which is used here. That step is calculated in our DFT code, and is taken to be the same in VASP."}, "notes": ["Charges from +3 to −3 were calculated, in a supercell of 48 atoms whose images lie 10.3 Å apart. There, at one mean-value k-point, away from Γ, VASP relaxed 36 defect structures with PBEsol, and then, with r²SCAN+rVV10, the best at each charge that the defect held. A relaxation stops, often at its first step in the second functional, once it is predicted to gain under 4 meV more in the first or 8 meV in the second, and that gain is counted. One that runs out of steps may have up to 50 meV left. The size correction (after Kumagai and Oba) uses a static permittivity of 13.6.", "Each charge's spin was chosen in PBEsol, at a k-point that splits degenerate levels, so a higher one may be the true one. Only its likeliest places were calculated, so a lower one may have been missed. Only the nearest neighbours are listed, so longer bonds may be left out."], "caution": "Some of these results are doubtful; see the notes after them.", "structure": {"cell": {"a": 5.972}, "sites": [["In", "3c", 0, 0.5, 0.5], ["Al", "1a", 0, 0, 0], ["As", "4e", 0.2391, 0.2391, 0.2391]], "relaxed_in": "r²SCAN+rVV10", "starting_structure": "an ordered model of a disordered alloy, made by putting other elements into a structure from the Materials Project or the Crystallography Open Database and relaxing it with the learned potential PET-OMat"}, "values": {"host_band_gap_eV": 1.03, "stable_charges": [3, 1, 0], "further_charges_may_be_stable": true, "transition_levels": [{"charges": "+3/+1", "above_valence_band_eV": 0.28, "below_conduction_band_eV": 0.75}, {"charges": "+1/0", "above_valence_band_eV": 0.54, "below_conduction_band_eV": 0.49}]}, "ground_state": {"method": "r²SCAN+rVV10", "program": "our DFT code", "energy_above_hull_meV_per_atom": 8, "magnetic_order": "none"}, "notes_on_the_results": {"notes": ["VASP then relaxed the perfect cell and eight of the defect's structures in HSE06, on the same lattice but without dispersion forces. The perfect cell's atoms hardly moved. The valence-band top is the perfect cell's highest level, moved by HSE06's own step from its k-point to the true top, and the gap of 1.0 eV is HSE06's by our DFT code. The step from the perfect cell's highest filled level to the valence-band top is 0.51 eV, by two HSE06 runs in our DFT code on r²SCAN+rVV10's structures: the perfect supercell at its one k-point, and the crystal's own cell on a k-mesh. Having only one k-point shifts that level, usually downwards through the exact exchange, and counting the step from it cancels that error.", "With r²SCAN+rVV10, VASP also relaxed the states that are stable or nearly so in a larger supercell, of 96 atoms whose images lie 14.6 Å apart, and corrected them likewise. That changed their energies by 0.00 eV at +3, +0.05 eV at +2, 0.00 eV at +1, +0.15 eV at 0 and +0.19 eV at −1. HSE06 wasn't run in that cell, and its energies at those charges are given the same changes.", "As the Fermi level rises through the gap, the defect's charge goes from +3 to +1, then 0. (+3/+1) lies 0.28 eV above the valence-band top and 0.75 eV below the conduction-band bottom. It takes more than one electron at once, but there the charge +2 lies 0.06 eV higher, so near that a negative U isn't shown. (+1/0) lies 0.54 eV above the valence-band top and 0.49 eV below the conduction-band bottom. No negative state was found to be stable in the gap (though the crossing (0/−1) lies only 0.12 eV inside the conduction band).", "Counting from the valence-band top, the study from r²SCAN+rVV10's energies, in the same gap, has (+3/+1) at 0.22 eV; (+1/0) unsettled at 0.43 eV. That study's energy at a charge of 0 isn't plain r²SCAN's, whose self-interaction tends to spread a carrier. The trapped hole's energy is taken from its orbital, as calculated in the same structure without that carrier.", "At a charge of 0, with one unpaired electron and 51% of the atoms' spin on one As, it has 1 Al at 2.38 Å, 1 As at 2.40 Å and 2 In at 2.93 to 2.99 Å, and one As atom has moved 1.3 Å away from it. At a charge of +1, it has 3 As at 2.53 to 2.58 Å, 1 Al at 2.63 Å and 2 In at 2.77 Å. At a charge of +3, it has 4 As at 2.57 Å and 1 Al at 3.09 Å.", "The defect's own relaxation in HSE06 gained 0.02 eV at +3, 0.01 eV at +2, 0.01 eV at +1, 0.01 eV at 0, 0.01 eV at −1, 0.02 eV at −2 and 0.01 eV at −3. With self-interaction taken out, the study in r²SCAN traps a hole 1.12 eV from the valence-band top, at a charge of 0. Methods can differ by half an eV or more on such a carrier, even on one structure.", "No figures are given for its capture of a hole at a charge of 0, since the larger supercell changed the energies of the two charges, but the atoms' relaxation between them was calculated only in the smaller one.", "That near the valence-band top, and at so high a charge, (+3/+1) may not lie in the gap at all, given the error of the correction for the cell's size.", "The remaining notes are on the crystal's structure and ground state.", "At its size, the gap in r²SCAN+rVV10 is typically 20 to 40% too narrow, by our tests, and can be under half the real one."]}, "run_times": {"this_property": ["Our DFT code, r²SCAN single point, 2 runs (8 atoms): 5 s (54 k-points) and 7 s (256 k-points) on 4 vCPUs (AMD EPYC).", "Our DFT code, r²SCAN single point with band energies, 3 runs (8 atoms): from 3 s (5×5×5 k-mesh, bands at 4 k-points) to 12 s (108 k-points, bands at 51 k-points) on 4 vCPUs (AMD EPYC), summing to 20 s.", "Our DFT code, HSE06 single point (8 atoms, 5×5×5 k-mesh): 27 s on 16 vCPUs (AMD EPYC).", "Our DFT code, r²SCAN DFPT Γ-point phonons, permittivity and Born charges with their ground state (8 atoms, 256 k-points, 256-point k-mesh for the density and further k-points of its own for the field's response): 51 s on 16 vCPUs (AMD EPYC).", "pydefect, finite-size charge corrections, 59 runs: 1 to 3 s each on 4 vCPUs (AMD EPYC), summing to 2.1 min.", "Our DFT code, HSE06 single point of the perfect supercell for the step to the valence-band top (48 atoms, 1 k-point): 17 s on 16 vCPUs (Intel Xeon).", "Our DFT code, HSE06 single point with band edges for the step to the valence-band top (8 atoms, 125 k-points): 13 s on 16 vCPUs (Intel Xeon).", "Its runs, timed or not, include those on the perfect crystal, and the semilocal search for the defect's structures."]}}